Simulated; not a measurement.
{"formula": "Sn4SI6", "space_group": "C2/m", "property": "orbital make-up of the electronic states", "method": {"name": "r²SCAN+rVV10, with Löwdin's projections of the states", "program": "our DFT code", "known_error": "In our tests on 61 crystals, our DFT code and VASP agreed within 0.05 eV on a centre and 1 point on a share nine times in ten, but another choice of orbitals often changes a share by 10 to 60% of itself, and typically moves a centre by 0.1 eV, or by 0.3 for an early metal's d and 0.7 for a metal's p."}, "notes": ["Our DFT code projects the states on free atoms' orbitals, made orthogonal by Löwdin's method, and our own script averages over energy, so counts and shares are approximate.", "A shell's centre is the mean energy of the middle 80% of its filled states, over all its element's atoms, and its marks are the means around their 10% and 90% points. Its count includes its share of the bonds, so a formally empty shell has one too.", "Energies are from the valence-band top, and states are counted down to −17 eV. A shell may have gaps between its marks, so its centre is a mean and needn't be a level. Weight in a distant band can pull a mark far out, and the centre too.", "The shares of the highest filled and the lowest empty state are means over any states that are degenerate with them. Those within 0.3 eV can differ, since a flatter band nearby can outweigh that state.", "The rest of the states lies in shells that aren't named, such as most elements' outer s, or in no orbital, as between the atoms.", "These states are calculated without spin–orbit coupling, which would split I 5p and Sn 5p.", "The remaining notes are on the crystal's structure and ground state.", "The gap of a halide in r²SCAN+rVV10 is typically 25 to 35% too narrow, by our tests.", "With spin–orbit coupling a gap in r²SCAN+rVV10 is usually too narrow, so it needn't be nearer the real one than the gap without."], "caution": "The crystal's structure or ground state is in some doubt; see the notes after the results.", "structure": {"cell": {"a": 14.187, "b": 4.409, "c": 25.246, "beta": 93.5}, "sites": [["Sn", "4i", 0.0359, 0, 0.2161], ["Sn", "4i", 0.1306, 0, 0.4834], ["Sn", "4i", 0.2048, 0, 0.6457], ["Sn", "4i", 0.2783, 0, 0.084], ["S", "4i", 0.2768, 0, 0.5518], ["I", "4i", 0.0611, 0, 0.899], ["I", "4i", 0.1377, 0, 0.3347], ["I", "4i", 0.3197, 0, 0.8179], ["I", "4i", 0.3568, 0, 0.9744], ["I", "4i", 0.3979, 0, 0.2519], ["I", "4i", 0.4307, 0, 0.4176]], "relaxed_in": "r²SCAN+rVV10", "starting_structure": "a measured one from the Crystallography Open Database"}, "values": {"filled_shells": {"Sn 5s": {"electrons_per_atom": 1.9, "centre_eV": -5.6, "lower_mark_eV": -8.3, "upper_mark_eV": -0.7}, "Sn 5p": {"electrons_per_atom": 1.7, "centre_eV": null, "lower_mark_eV": null, "upper_mark_eV": -1.5}, "S 3p": {"electrons_per_atom": 4.6, "centre_eV": -3.11, "lower_mark_eV": null, "upper_mark_eV": -1.0}, "I 5p": {"electrons_per_atom": 5.2, "centre_eV": -2.2, "lower_mark_eV": -4.3, "upper_mark_eV": -0.9}}, "shares_within_0.3_eV_of_the_valence_band_top_percent": {"I 5p": 70, "Sn 5s": 23, "S 3p": 2, "Sn 5p": 2, "the rest": 2}, "shares_within_0.3_eV_of_the_conduction_band_bottom_percent": {"Sn 5p": 70, "I 5p": 9, "S 3p": 5, "Sn 5s": 5, "the rest": 11}, "shares_of_the_highest_filled_state_percent": {"I 5p": 75, "Sn 5s": 22, "Sn 5p": 2, "S 3p": 1, "the rest": 1}, "shares_of_the_lowest_empty_state_percent": {"Sn 5p": 72, "I 5p": 6, "Sn 5s": 5, "S 3p": 5, "the rest": 11}}, "ground_state": {"method": "r²SCAN+rVV10", "program": "our DFT code", "energy_above_hull_meV_per_atom": 4, "magnetic_order": "none"}, "notes_on_the_results": {"notes": ["Part of Sn 5p lies far down, among the s bands, which pull its lower mark down to −12.0 eV, and can pull its centre too, which comes out at −3.89 eV, so neither is given as a value.", "Part of S 3p lies far down, among the s bands, which pull its lower mark down to −6.9 eV, so that isn't given as a value.", "The remaining notes are on the crystal's structure and ground state.", "The ground state's band edges weren't searched for again with spin–orbit coupling, so its gap with that may be too wide."]}, "run_times": {"this_property": ["Our DFT code, r²SCAN+rVV10 single point with density of states (22 atoms, 108 k-points, 507-point k-mesh for the density of states): 3.4 min on 16 vCPUs (AMD EPYC)."]}}